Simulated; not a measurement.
{"formula": "LiMgCl3", "space_group": "C2/m", "property": "electric field gradients and quadrupole couplings", "method": {"name": "r²SCAN", "program": "dft", "known_error": "In our tests on 74 crystals, 83 quadrupole couplings of various elements lay typically 10% from the measured ones, and within 25% four times in five, though small ones can be far off."}, "notes": ["The gradients are for atoms at rest. Vzz is the tensor's principal value of largest size. A coupling is the size of eQVzz/h, for the isotope's tabulated quadrupole moment Q (Stone, IAEA, INDC(NDS)-0833, 2021). A site's number counts its element's sites in the structure's order.", "The remaining notes are on the crystal's structure and ground state.", "The gap of a halide in r²SCAN is typically 25 to 35% too narrow, by our tests."], "caution": "The crystal's structure or ground state is in some doubt; see the notes after the results.", "values": {"sites": {"Li": {"Vzz_1e21_V_per_m2": 0.025, "asymmetry": 0.38, "isotope": "7Li", "quadrupole_coupling_size_MHz": 0.024, "highest_NQR_line_MHz": 0.012}, "Mg": {"Vzz_1e21_V_per_m2": 0.26, "asymmetry": 0.31, "isotope": "25Mg", "quadrupole_coupling_size_MHz": 1.24, "highest_NQR_line_MHz": 0.365}, "Cl1": {"Vzz_1e21_V_per_m2": -8.32, "asymmetry": 0.06, "Vzz_axis": "at 90° to its shortest bond (to Mg)", "isotope": "35Cl", "quadrupole_coupling_size_MHz": 16.4, "highest_NQR_line_MHz": 8.22}, "Cl2": {"Vzz_1e21_V_per_m2": -3.82, "asymmetry": 0.77, "Vzz_axis": "towards a neighbouring Li", "isotope": "35Cl", "quadrupole_coupling_size_MHz": 7.55, "highest_NQR_line_MHz": 4.13}}}, "structure": {"cell": {"a": 6.255, "b": 11.084, "c": 6.264, "beta": 108.98}, "sites": [["Li", "4g", 0, 0.1614, 0], ["Mg", "4h", 0, 0.3369, 0.5], ["Cl", "4i", 0.2644, 0, 0.2598], ["Cl", "8j", 0.2472, 0.3173, 0.2553]], "relaxed_in": "r²SCAN", "starting_structure": "a calculated one from the Alexandria database"}, "ground_state": {"method": "r²SCAN", "program": "dft", "energy_above_hull_meV_per_atom": 21, "magnetic_order": "none"}, "notes_on_the_results": {"notes": ["By Löwdin's projections, Cl1's p orbital along the axis of Vzz holds 1.98 electrons, and the two across it 1.90 each on average; Cl2's p orbital along the axis of Vzz holds 1.95 electrons, and the two across it 1.91 each on average. These counts move charge from anions to cations, so they compare only between sites with like neighbours, and to about 0.03 electron. In our tests an imbalance of under 0.2 electron followed the gradient poorly.", "The remaining notes are on the crystal's structure and ground state.", "Learned potentials relaxed some other structures of this formula and put them higher, and DFT didn't calculate them, so one may still be lower."]}, "run_times": {"this_property": ["r²SCAN single point with electric field gradients (10 atoms, 192 k-points): 8 s on 4 vCPUs (Intel Xeon).", "r²SCAN single point (10 atoms, 192 k-points): 12 s on 4 vCPUs (Intel Xeon).", "Together these used 80 vCPU-seconds."]}}